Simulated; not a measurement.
{"material": "amorphous Mg₀.₆La₀.₄O₁.₂ on GaN", "family": "amorphous insulators on GaN and silicon carbide", "design": {"channel": "GaN", "host": "Mg", "guest": "La", "share": 0.4, "nitrogen": 0}, "what": "one periodic stack of amorphous Mg₀.₆La₀.₄O₁.₂ and GaN(0001), with two interfaces", "formula": "Ga120La20Mg30H18N120O69", "method": "Quenched from the melt with the learned potential PET-MAD, and partly relaxed in r²SCAN with the channel's inner planes held. The barriers use this stack's line-up, HSE06 edges for the channel, and dielectric-dependent PBE0 edges for the vibrating glass. The channel is two mirrored halves, whose backs are capped with hydrogen and face each other across a gap.", "check_against_measurements": {"summary": "Barriers for holes were compared with 18 photoemission values from three groups, mostly of simple oxides on GaN. A change of insulator within one group's values was 0.63 eV off, against 1.03 eV for predicting no change, but among the metal oxides alone it was hardly better than predicting no change. Barriers for electrons failed the same check (1.6 eV off, no better than no change), and oxynitrides, the interface's own dipole and the other properties are unchecked.", "properties": {"barrier for holes": {"bar": "missed, with an error in a change of 0.63 eV, where 0.5 was allowed and predicting no change gives 1.03", "least_change_taken_as_resolved": "0.65 eV"}}, "failed": {"barrier for electrons": "an error in a change of 1.63 eV, against a bar of 0.50 and 1.60 for predicting no change"}}, "known_limit": "Against 12 measured cases on GaN and SiC, ten of this method's conduction edges were within about 0.8 eV, as often high as low. MgO's was about 3 eV too low, and that of an oxide of Al and Ti 1.5 eV too high. So a change in the barrier for electrons between insulators was no better than predicting none.", "caveats": ["By our own rule, a cell is partly crystallised if its cations' strongest Bragg peak is over half a perfect crystal's. Glassy ones have 0.15 to 0.4 of it, and some lie between.", "The hybrid's gaps of these glasses can miss those of real films by about 2 eV either way. Silica's is 9.9 eV against a measured 8.9 (Afanas'ev and Stesmans, 2000), and MgO's barriers on GaN are 2.3 eV for holes and 0.1 for electrons, against a measured 1.2 and 2.8 (Supardan and colleagues, 2019)."], "why_null": "On GaN, this method put the conduction edge about 3 eV too low for MgO, and 1.5 eV too high for an oxide of Al and Ti, so it gives no barrier for electrons for insulators like those.", "against_photoemission": "This very pair wasn't compared. In the check's MgO on GaN, the insulator's conduction edge over the channel's valence edge is 2.91 eV below one group's measured value, and the barrier for holes is 1.12 eV above one group's measured value. This design may miss by another amount.", "quench_ps": 13.8, "partly_crystallised": false, "strongest_bragg_peak_of_the_cations": 0.286, "barriers_ev": {"electrons": null, "holes": 1.044}, "r2scan_gap_at_one_k_point_ev": 2.233, "largest_force_left_ev_angstrom": 0.067, "structure_from_learned_potential": {"lattice_angstrom": [[9.567, 5.524, 0.0], [-9.567, 5.524, 0.0], [0.0, 0.0, 46.714]], "sites_fractional": [["Ga", 0.9989, 0.4964, 0.6011], ["Ga", 0.1626, 0.8323, 0.5999], ["Ga", 0.9989, 0.9976, 0.6035], ["Ga", 0.1656, 0.3327, 0.6024], ["Ga", 0.3331, 0.6664, 0.5909], ["Ga", 0.3328, 0.1573, 0.5997], ["Ga", 0.5017, 0.4911, 0.6012], ["Ga", 0.6631, 0.8274, 0.6027], ["Ga", 0.501, 0.002, 0.5984], ["Ga", 0.6677, 0.3292, 0.6001], ["Ga", 0.8303, 0.6624, 0.5992], ["Ga", 0.8325, 0.1601, 0.6002], ["N", 0.1641, 0.6644, 0.5865], ["N", 0.3302, 0.9924, 0.5852], ["N", 0.1651, 0.1654, 0.588], ["N", 0.3349, 0.4981, 0.5874], ["N", 0.5018, 0.8326, 0.5861], ["N", 0.4993, 0.3268, 0.5864], ["N", 0.6612, 0.6616, 0.5872], ["N", 0.8308, 0.9921, 0.5879], ["N", 0.6696, 0.1646, 0.5856], ["N", 0.8344, 0.4972, 0.586], ["N", 0.9975, 0.833, 0.5867], ["N", 0.0008, 0.3308, 0.5874], ["Ga", 0.1635, 0.6665, 0.5439], ["Ga", 0.3328, 0.9993, 0.5443], ["Ga", 0.1657, 0.1658, 0.5459], ["Ga", 0.3335, 0.4967, 0.5443], ["Ga", 0.5033, 0.8358, 0.5439], ["Ga", 0.5003, 0.3323, 0.5449], ["Ga", 0.6659, 0.6663, 0.5454], ["Ga", 0.8337, 0.9988, 0.5458], ["Ga", 0.6679, 0.1674, 0.5445], ["Ga", 0.8332, 0.4994, 0.5448], ["Ga", 0.9994, 0.8342, 0.5452], ["Ga", 0.0001, 0.3329, 0.5455], ["N", 0.0, 0.5, 0.5313], ["N", 0.1667, 0.8333, 0.5313], ["N", 0.0, 0.0, 0.5313], ["N", 0.1667, 0.3333, 0.5313], ["N", 0.3333, 0.6667, 0.5313], ["N", 0.3333, 0.1667, 0.5313], ["N", 0.5, 0.5, 0.5313], ["N", 0.6667, 0.8333, 0.5313], ["N", 0.5, 0.0, 0.5313], ["N", 0.6667, 0.3333, 0.5313], ["N", 0.8333, 0.6667, 0.5313], ["N", 0.8333, 0.1667, 0.5313], ["Ga", 0.0, 0.5, 0.4894], ["Ga", 0.1667, 0.8333, 0.4894], ["Ga", 0.0, 0.0, 0.4894], ["Ga", 0.1667, 0.3333, 0.4894], ["Ga", 0.3333, 0.6667, 0.4894], ["Ga", 0.3333, 0.1667, 0.4894], ["Ga", 0.5, 0.5, 0.4894], ["Ga", 0.6667, 0.8333, 0.4894], ["Ga", 0.5, 0.0, 0.4894], ["Ga", 0.6667, 0.3333, 0.4894], ["Ga", 0.8333, 0.6667, 0.4894], ["Ga", 0.8333, 0.1667, 0.4894], ["N", 0.1667, 0.6667, 0.4757], ["N", 0.3333, 1.0, 0.4757], ["N", 0.1667, 0.1667, 0.4757], ["N", 0.3333, 0.5, 0.4757], ["N", 0.5, 0.8333, 0.4757], ["N", 0.5, 0.3333, 0.4757], ["N", 0.6667, 0.6667, 0.4757], ["N", 0.8333, 1.0, 0.4757], ["N", 0.6667, 0.1667, 0.4757], ["N", 0.8333, 0.5, 0.4757], ["N", 0.0, 0.8333, 0.4757], ["N", 1.0, 0.3333, 0.4757], ["Ga", 0.1667, 0.6667, 0.4338], ["Ga", 0.3333, 1.0, 0.4338], ["Ga", 0.1667, 0.1667, 0.4338], ["Ga", 0.3333, 0.5, 0.4338], ["Ga", 0.5, 0.8333, 0.4338], ["Ga", 0.5, 0.3333, 0.4338], ["Ga", 0.6667, 0.6667, 0.4338], ["Ga", 0.8333, 1.0, 0.4338], ["Ga", 0.6667, 0.1667, 0.4338], ["Ga", 0.8333, 0.5, 0.4338], ["Ga", 0.0, 0.8333, 0.4338], ["Ga", 1.0, 0.3333, 0.4338], ["N", 0.0, 0.5, 0.4201], ["N", 0.1667, 0.8333, 0.4201], ["N", 0.0, 0.0, 0.4201], ["N", 0.1667, 0.3333, 0.4201], ["N", 0.3333, 0.6667, 0.4201], ["N", 0.3333, 0.1667, 0.4201], ["N", 0.5, 0.5, 0.4201], ["N", 0.6667, 0.8333, 0.4201], ["N", 0.5, 0.0, 0.4201], ["N", 0.6667, 0.3333, 0.4201], ["N", 0.8333, 0.6667, 0.4201], ["N", 0.8333, 0.1667, 0.4201], ["Ga", 0.0, 0.5, 0.3782], ["Ga", 0.1667, 0.8333, 0.3782], ["Ga", 0.0, 0.0, 0.3782], ["Ga", 0.1667, 0.3333, 0.3782], ["Ga", 0.3333, 0.6667, 0.3782], ["Ga", 0.3333, 0.1667, 0.3782], ["Ga", 0.5, 0.5, 0.3782], ["Ga", 0.6667, 0.8333, 0.3782], ["Ga", 0.5, 0.0, 0.3782], ["Ga", 0.6667, 0.3333, 0.3782], ["Ga", 0.8333, 0.6667, 0.3782], ["Ga", 0.8333, 0.1667, 0.3782], ["N", 0.1667, 0.6667, 0.3645], ["N", 0.3333, 1.0, 0.3645], ["N", 0.1667, 0.1667, 0.3645], ["N", 0.3333, 0.5, 0.3645], ["N", 0.5, 0.8333, 0.3645], ["N", 0.5, 0.3333, 0.3645], ["N", 0.6667, 0.6667, 0.3645], ["N", 0.8333, 1.0, 0.3645], ["N", 0.6667, 0.1667, 0.3645], ["N", 0.8333, 0.5, 0.3645], ["N", 0.0, 0.8333, 0.3645], ["N", 1.0, 0.3333, 0.3645], ["H", 0.3333, 1.0, 0.3427], ["H", 0.1667, 0.1667, 0.3427], ["H", 0.3333, 0.5, 0.3427], ["H", 0.5, 0.8333, 0.3427], ["H", 0.6667, 0.6667, 0.3427], ["H", 0.6667, 0.1667, 0.3427], ["H", 0.8333, 0.5, 0.3427], ["H", 0.0, 0.8333, 0.3427], ["H", 1.0, 0.3333, 0.3427], ["Ga", 0.0011, 0.498, 0.0], ["Ga", 0.167, 0.8304, 0.9993], ["Ga", 0.0063, 0.0033, 0.0009], ["Ga", 0.174, 0.337, 0.9991], ["Ga", 0.3341, 0.6686, 0.9983], ["Ga", 0.3345, 0.1647, 0.0006], ["Ga", 0.5048, 0.5023, 0.0015], ["Ga", 0.6688, 0.832, 0.0022], ["Ga", 0.5023, 1.0, 0.9996], ["Ga", 0.6661, 0.3348, 0.0005], ["Ga", 0.837, 0.6668, 0.0012], ["Ga", 0.8364, 0.1693, 0.0021], ["N", 0.1678, 0.6651, 0.0134], ["N", 0.3349, 0.9982, 0.0134], ["N", 0.1703, 0.1692, 0.0141], ["N", 0.3369, 0.504, 0.0134], ["N", 0.5009, 0.8329, 0.0136], ["N", 0.4995, 0.3326, 0.0141], ["N", 0.67, 0.667, 0.0151], ["N", 0.837, 0.001, 0.0139], ["N", 0.6679, 0.1681, 0.0142], ["N", 0.835, 0.4991, 0.0141], ["N", 0.0036, 0.8356, 0.0141], ["N", 0.0059, 0.3338, 0.0139], ["Ga", 0.1672, 0.6666, 0.0552], ["Ga", 0.3334, 0.9995, 0.0553], ["Ga", 0.1673, 0.1674, 0.0557], ["Ga", 0.3335, 0.5009, 0.0553], ["Ga", 0.4993, 0.8329, 0.0554], ["Ga", 0.4999, 0.3331, 0.0558], ["Ga", 0.6671, 0.6665, 0.0563], ["Ga", 0.8341, 0.0001, 0.0559], ["Ga", 0.6663, 0.1667, 0.0557], ["Ga", 0.8337, 0.4998, 0.0557], ["Ga", 0.0009, 0.8337, 0.0557], ["Ga", 0.0015, 0.334, 0.0556], ["N", 0.0, 0.5, 0.0693], ["N", 0.1667, 0.8333, 0.0693], ["N", 0.0, 0.0, 0.0693], ["N", 0.1667, 0.3333, 0.0693], ["N", 0.3333, 0.6667, 0.0693], ["N", 0.3333, 0.1667, 0.0693], ["N", 0.5, 0.5, 0.0693], ["N", 0.6667, 0.8333, 0.0693], ["N", 0.5, 0.0, 0.0693], ["N", 0.6667, 0.3333, 0.0693], ["N", 0.8333, 0.6667, 0.0693], ["N", 0.8333, 0.1667, 0.0693], ["Ga", 0.0, 0.5, 0.1112], ["Ga", 0.1667, 0.8333, 0.1112], ["Ga", 0.0, 0.0, 0.1112], ["Ga", 0.1667, 0.3333, 0.1112], ["Ga", 0.3333, 0.6667, 0.1112], ["Ga", 0.3333, 0.1667, 0.1112], ["Ga", 0.5, 0.5, 0.1112], ["Ga", 0.6667, 0.8333, 0.1112], ["Ga", 0.5, 0.0, 0.1112], ["Ga", 0.6667, 0.3333, 0.1112], ["Ga", 0.8333, 0.6667, 0.1112], ["Ga", 0.8333, 0.1667, 0.1112], ["N", 0.1667, 0.6667, 0.1249], ["N", 0.3333, 1.0, 0.1249], ["N", 0.1667, 0.1667, 0.1249], ["N", 0.3333, 0.5, 0.1249], ["N", 0.5, 0.8333, 0.1249], ["N", 0.5, 0.3333, 0.1249], ["N", 0.6667, 0.6667, 0.1249], ["N", 0.8333, 1.0, 0.1249], ["N", 0.6667, 0.1667, 0.1249], ["N", 0.8333, 0.5, 0.1249], ["N", 0.0, 0.8333, 0.1249], ["N", 1.0, 0.3333, 0.1249], ["Ga", 0.1667, 0.6667, 0.1668], ["Ga", 0.3333, 1.0, 0.1668], ["Ga", 0.1667, 0.1667, 0.1668], ["Ga", 0.3333, 0.5, 0.1668], ["Ga", 0.5, 0.8333, 0.1668], ["Ga", 0.5, 0.3333, 0.1668], ["Ga", 0.6667, 0.6667, 0.1668], ["Ga", 0.8333, 1.0, 0.1668], ["Ga", 0.6667, 0.1667, 0.1668], ["Ga", 0.8333, 0.5, 0.1668], ["Ga", 0.0, 0.8333, 0.1668], ["Ga", 1.0, 0.3333, 0.1668], ["N", 0.0, 0.5, 0.1805], ["N", 0.1667, 0.8333, 0.1805], ["N", 0.0, 0.0, 0.1805], ["N", 0.1667, 0.3333, 0.1805], ["N", 0.3333, 0.6667, 0.1805], ["N", 0.3333, 0.1667, 0.1805], ["N", 0.5, 0.5, 0.1805], ["N", 0.6667, 0.8333, 0.1805], ["N", 0.5, 0.0, 0.1805], ["N", 0.6667, 0.3333, 0.1805], ["N", 0.8333, 0.6667, 0.1805], ["N", 0.8333, 0.1667, 0.1805], ["Ga", 0.0, 0.5, 0.2224], ["Ga", 0.1667, 0.8333, 0.2224], ["Ga", 0.0, 0.0, 0.2224], ["Ga", 0.1667, 0.3333, 0.2224], ["Ga", 0.3333, 0.6667, 0.2224], ["Ga", 0.3333, 0.1667, 0.2224], ["Ga", 0.5, 0.5, 0.2224], ["Ga", 0.6667, 0.8333, 0.2224], ["Ga", 0.5, 0.0, 0.2224], ["Ga", 0.6667, 0.3333, 0.2224], ["Ga", 0.8333, 0.6667, 0.2224], ["Ga", 0.8333, 0.1667, 0.2224], ["N", 0.1667, 0.6667, 0.2361], ["N", 0.3333, 1.0, 0.2361], ["N", 0.1667, 0.1667, 0.2361], ["N", 0.3333, 0.5, 0.2361], ["N", 0.5, 0.8333, 0.2361], ["N", 0.5, 0.3333, 0.2361], ["N", 0.6667, 0.6667, 0.2361], ["N", 0.8333, 1.0, 0.2361], ["N", 0.6667, 0.1667, 0.2361], ["N", 0.8333, 0.5, 0.2361], ["N", 0.0, 0.8333, 0.2361], ["N", 1.0, 0.3333, 0.2361], ["H", 0.3333, 1.0, 0.2579], ["H", 0.1667, 0.1667, 0.2579], ["H", 0.3333, 0.5, 0.2579], ["H", 0.5, 0.8333, 0.2579], ["H", 0.6667, 0.6667, 0.2579], ["H", 0.6667, 0.1667, 0.2579], ["H", 0.8333, 0.5, 0.2579], ["H", 0.0, 0.8333, 0.2579], ["H", 1.0, 0.3333, 0.2579], ["Mg", 0.8997, 0.771, 0.7796], ["O", 0.8848, 0.1236, 0.8287], ["O", 0.5485, 0.7862, 0.7422], ["Mg", 0.5935, 0.6282, 0.7929], ["La", 0.7402, 0.1169, 0.8713], ["Mg", 0.1536, 0.6519, 0.945], ["O", 0.8064, 0.2549, 0.6917], ["O", 0.4037, 0.9753, 0.7488], ["Mg", 0.0619, 0.6022, 0.7754], ["O", 0.8185, 0.9901, 0.6991], ["O", 0.9383, 0.8709, 0.7408], ["O", 0.3336, 0.2657, 0.8485], ["La", 0.0171, 0.2049, 0.6778], ["La", 0.0928, 0.1516, 0.8492], ["O", 0.1359, 0.6345, 0.9017], ["O", 0.9332, 0.3958, 0.782], ["O", 0.325, 0.1314, 0.6382], ["Mg", 0.2791, 0.5569, 0.8193], ["Mg", 0.7822, 0.4004, 0.8733], ["O", 0.3292, 0.1593, 0.9605], ["O", 0.2531, 0.9395, 0.6921], ["Mg", 0.1727, 0.9842, 0.9445], ["O", 0.6234, 0.8722, 0.8626], ["O", 0.6382, 0.8134, 0.6422], ["La", 0.4039, 0.6046, 0.6645], ["O", 0.0181, 0.7155, 0.8009], ["O", 0.9986, 0.4865, 0.9607], ["La", 0.8232, 0.2488, 0.7409], ["La", 0.2965, 0.7706, 0.7225], ["La", 0.8136, 0.8082, 0.6727], ["O", 0.6819, 0.3265, 0.6389], ["O", 0.9994, 0.9962, 0.6437], ["O", 0.4749, 0.4855, 0.7606], ["Mg", 0.3629, 0.3401, 0.9451], ["O", 0.1944, 0.3328, 0.9596], ["O", 0.8344, 0.1741, 0.9621], ["La", 0.4973, 0.1508, 0.9288], ["Mg", 0.9894, 0.6563, 0.6554], ["La", 0.6966, 0.5318, 0.9276], ["O", 0.5081, 0.0116, 0.8924], ["O", 0.6652, 0.3405, 0.9608], ["O", 0.0157, 0.0068, 0.9601], ["Mg", 0.098, 0.4671, 0.876], ["Mg", 0.7527, 0.881, 0.7448], ["La", 0.4927, 0.4901, 0.8667], ["O", 0.3136, 0.5446, 0.7116], ["O", 0.1633, 0.8211, 0.9601], ["O", 0.1713, 0.3531, 0.8096], ["O", 0.1508, 0.8251, 0.6395], ["Mg", 0.3163, 0.2852, 0.6533], ["O", 0.2952, 0.5527, 0.8619], ["O", 0.5029, 0.0024, 0.6367], ["O", 0.8672, 0.8058, 0.9079], ["Mg", 0.5011, 0.6078, 0.7272], ["Mg", 0.3327, 0.9063, 0.6575], ["O", 0.1917, 0.3549, 0.6418], ["O", 0.8395, 0.1603, 0.6397], ["Mg", 0.1659, 0.0042, 0.6618], ["O", 0.7862, 0.0122, 0.9124], ["O", 0.0034, 0.5002, 0.6406], ["O", 0.4714, 0.6801, 0.8111], ["O", 0.5229, 0.0081, 0.9604], ["Mg", 0.1856, 0.8637, 0.8188], ["Mg", 0.7146, 0.8292, 0.8933], ["O", 0.4836, 0.4593, 0.6408], ["La", 0.3344, 0.1227, 0.7242], ["Mg", 0.6119, 0.4234, 0.7501], ["Mg", 0.8443, 0.3294, 0.6532], ["La", 0.6536, 0.4503, 0.6745], ["O", 0.2532, 0.6329, 0.779], ["O", 0.4688, 0.3497, 0.9095], ["O", 0.3216, 0.8372, 0.846], ["O", 0.2095, 0.176, 0.687], ["O", 0.225, 0.9901, 0.9042], ["Mg", 0.4978, 0.8425, 0.832], ["Mg", 0.681, 0.9984, 0.9467], ["Mg", 0.4597, 0.7865, 0.7776], ["O", 0.6726, 0.8306, 0.962], ["O", 0.2107, 0.1886, 0.7587], ["O", 0.8328, 0.6758, 0.9624], ["La", 0.0105, 0.1899, 0.9315], ["O", 0.8254, 0.655, 0.6378], ["O", 0.0463, 0.2677, 0.8848], ["O", 0.5409, 0.6647, 0.9069], ["O", 0.4077, 0.8034, 0.6776], ["O", 0.0714, 0.6412, 0.7352], ["O", 0.107, 0.9429, 0.8477], ["O", 0.58, 0.4825, 0.8187], ["O", 0.5494, 0.3191, 0.7148], ["La", 0.0317, 0.7815, 0.884], ["O", 0.335, 0.6724, 0.958], ["O", 0.5114, 0.5089, 0.9618], ["O", 0.7898, 0.5778, 0.7618], ["O", 0.5747, 0.9654, 0.7996], ["O", 0.8408, 0.0706, 0.7617], ["La", 0.3856, 0.0825, 0.8601], ["Mg", 0.0147, 0.0824, 0.7452], ["Mg", 0.4909, 0.0702, 0.7848], ["La", 0.3812, 0.7604, 0.891], ["La", 0.6442, 0.0112, 0.672], ["Mg", 0.8285, 0.3374, 0.9471], ["O", 0.6366, 0.2512, 0.8482], ["La", 0.7656, 0.4431, 0.8105], ["Mg", 0.7653, 0.9891, 0.7996], ["O", 0.5869, 0.2765, 0.7779], ["O", 0.594, 0.6243, 0.6914], ["Mg", 0.8481, 0.8443, 0.9474], ["O", 0.9407, 0.4208, 0.848], ["O", 0.7612, 0.2994, 0.9082], ["O", 0.7551, 0.8131, 0.788], ["La", 0.3751, 0.2804, 0.7985], ["La", 0.2134, 0.4148, 0.7545], ["O", 0.031, 0.2627, 0.7272], ["Mg", 0.4998, 0.6663, 0.9475], ["Mg", 0.9771, 0.3193, 0.8157], ["O", 0.7542, 0.556, 0.8768], ["O", 0.3394, 0.0573, 0.8088], ["Mg", 0.9265, 0.6845, 0.7289], ["O", 0.8785, 0.6391, 0.6898]]}, "structure_after_r2scan": {"lattice_angstrom": [[9.567, 5.524, 0.0], [-9.567, 5.524, 0.0], [0.0, 0.0, 46.714]], "sites_fractional": [["Ga", 0.9974, 0.4974, 0.6013], ["Ga", 0.1617, 0.8335, 0.6], ["Ga", 0.9981, 0.999, 0.6034], ["Ga", 0.1647, 0.3341, 0.6024], ["Ga", 0.3325, 0.6675, 0.5911], ["Ga", 0.3319, 0.1587, 0.6], ["Ga", 0.5007, 0.4927, 0.6015], ["Ga", 0.6626, 0.829, 0.6026], ["Ga", 0.5009, 0.0041, 0.5987], ["Ga", 0.6662, 0.3311, 0.6], ["Ga", 0.8295, 0.664, 0.5992], ["Ga", 0.8315, 0.1614, 0.6005], ["N", 0.1632, 0.6652, 0.5867], ["N", 0.3298, 0.9939, 0.5854], ["N", 0.1645, 0.1668, 0.588], ["N", 0.3343, 0.4992, 0.5873], ["N", 0.5011, 0.8344, 0.5862], ["N", 0.4978, 0.3282, 0.5865], ["N", 0.6603, 0.6629, 0.5871], ["N", 0.8303, 0.994, 0.5878], ["N", 0.6693, 0.1667, 0.5857], ["N", 0.8337, 0.4989, 0.586], ["N", 0.9972, 0.8346, 0.5866], ["N", 0.9997, 0.3321, 0.5874], ["Ga", 0.1632, 0.6665, 0.5442], ["Ga", 0.3328, 0.9996, 0.5445], ["Ga", 0.1655, 0.166, 0.5461], ["Ga", 0.3335, 0.4968, 0.5445], ["Ga", 0.5033, 0.8362, 0.5441], ["Ga", 0.5001, 0.3324, 0.5451], ["Ga", 0.6657, 0.6664, 0.5455], ["Ga", 0.8337, 0.9992, 0.5459], ["Ga", 0.6679, 0.1677, 0.5447], ["Ga", 0.8331, 0.4997, 0.545], ["Ga", 0.9993, 0.8344, 0.5453], ["Ga", 0.9999, 0.333, 0.5456], ["N", 0.0, 0.5, 0.5313], ["N", 0.1667, 0.8333, 0.5313], ["N", 0.0, 0.0, 0.5313], ["N", 0.1667, 0.3333, 0.5313], ["N", 0.3333, 0.6667, 0.5313], ["N", 0.3333, 0.1667, 0.5313], ["N", 0.5, 0.5, 0.5313], ["N", 0.6667, 0.8333, 0.5313], ["N", 0.5, 0.0, 0.5313], ["N", 0.6667, 0.3333, 0.5313], ["N", 0.8333, 0.6667, 0.5313], ["N", 0.8333, 0.1667, 0.5313], ["Ga", 0.0, 0.5, 0.4894], ["Ga", 0.1667, 0.8333, 0.4894], ["Ga", 0.0, 0.0, 0.4894], ["Ga", 0.1667, 0.3333, 0.4894], ["Ga", 0.3333, 0.6667, 0.4894], ["Ga", 0.3333, 0.1667, 0.4894], ["Ga", 0.5, 0.5, 0.4894], ["Ga", 0.6667, 0.8333, 0.4894], ["Ga", 0.5, 0.0, 0.4894], ["Ga", 0.6667, 0.3333, 0.4894], ["Ga", 0.8333, 0.6667, 0.4894], ["Ga", 0.8333, 0.1667, 0.4894], ["N", 0.1667, 0.6667, 0.4757], ["N", 0.3333, 1.0, 0.4757], ["N", 0.1667, 0.1667, 0.4757], ["N", 0.3333, 0.5, 0.4757], ["N", 0.5, 0.8333, 0.4757], ["N", 0.5, 0.3333, 0.4757], ["N", 0.6667, 0.6667, 0.4757], ["N", 0.8333, 1.0, 0.4757], ["N", 0.6667, 0.1667, 0.4757], ["N", 0.8333, 0.5, 0.4757], ["N", 0.0, 0.8333, 0.4757], ["N", 1.0, 0.3333, 0.4757], ["Ga", 0.1667, 0.6667, 0.4338], ["Ga", 0.3333, 1.0, 0.4338], ["Ga", 0.1667, 0.1667, 0.4338], ["Ga", 0.3333, 0.5, 0.4338], ["Ga", 0.5, 0.8333, 0.4338], ["Ga", 0.5, 0.3333, 0.4338], ["Ga", 0.6667, 0.6667, 0.4338], ["Ga", 0.8333, 1.0, 0.4338], ["Ga", 0.6667, 0.1667, 0.4338], ["Ga", 0.8333, 0.5, 0.4338], ["Ga", 0.0, 0.8333, 0.4338], ["Ga", 1.0, 0.3333, 0.4338], ["N", 0.0, 0.5, 0.4201], ["N", 0.1667, 0.8333, 0.4201], ["N", 0.0, 0.0, 0.4201], ["N", 0.1667, 0.3333, 0.4201], ["N", 0.3333, 0.6667, 0.4201], ["N", 0.3333, 0.1667, 0.4201], ["N", 0.5, 0.5, 0.4201], ["N", 0.6667, 0.8333, 0.4201], ["N", 0.5, 0.0, 0.4201], ["N", 0.6667, 0.3333, 0.4201], ["N", 0.8333, 0.6667, 0.4201], ["N", 0.8333, 0.1667, 0.4201], ["Ga", 0.0, 0.5, 0.3782], ["Ga", 0.1667, 0.8333, 0.3782], ["Ga", 0.0, 0.0, 0.3782], ["Ga", 0.1667, 0.3333, 0.3782], ["Ga", 0.3333, 0.6667, 0.3782], ["Ga", 0.3333, 0.1667, 0.3782], ["Ga", 0.5, 0.5, 0.3782], ["Ga", 0.6667, 0.8333, 0.3782], ["Ga", 0.5, 0.0, 0.3782], ["Ga", 0.6667, 0.3333, 0.3782], ["Ga", 0.8333, 0.6667, 0.3782], ["Ga", 0.8333, 0.1667, 0.3782], ["N", 0.1667, 0.6667, 0.3645], ["N", 0.3333, 1.0, 0.3645], ["N", 0.1667, 0.1667, 0.3645], ["N", 0.3333, 0.5, 0.3645], ["N", 0.5, 0.8333, 0.3645], ["N", 0.5, 0.3333, 0.3645], ["N", 0.6667, 0.6667, 0.3645], ["N", 0.8333, 1.0, 0.3645], ["N", 0.6667, 0.1667, 0.3645], ["N", 0.8333, 0.5, 0.3645], ["N", 0.0, 0.8333, 0.3645], ["N", 1.0, 0.3333, 0.3645], ["H", 0.3333, 1.0, 0.3427], ["H", 0.1667, 0.1667, 0.3427], ["H", 0.3333, 0.5, 0.3427], ["H", 0.5, 0.8333, 0.3427], ["H", 0.6667, 0.6667, 0.3427], ["H", 0.6667, 0.1667, 0.3427], ["H", 0.8333, 0.5, 0.3427], ["H", 0.0, 0.8333, 0.3427], ["H", 1.0, 0.3333, 0.3427], ["Ga", 0.0007, 0.4996, 0.0002], ["Ga", 0.1667, 0.8315, 0.9997], ["Ga", 0.0056, 0.0042, 0.0009], ["Ga", 0.1729, 0.3379, 0.999], ["Ga", 0.3332, 0.6692, 0.9983], ["Ga", 0.334, 0.1661, 0.0008], ["Ga", 0.5046, 0.5037, 0.0013], ["Ga", 0.6682, 0.8331, 0.0022], ["Ga", 0.5017, 0.001, 0.9996], ["Ga", 0.6657, 0.3358, 0.0007], ["Ga", 0.8366, 0.6676, 0.0008], ["Ga", 0.8364, 0.1708, 0.002], ["N", 0.1677, 0.6661, 0.0136], ["N", 0.3349, 0.9998, 0.0135], ["N", 0.1697, 0.1703, 0.0141], ["N", 0.3364, 0.5046, 0.0134], ["N", 0.5004, 0.8339, 0.0137], ["N", 0.4993, 0.334, 0.0141], ["N", 0.6699, 0.6683, 0.015], ["N", 0.8365, 0.0023, 0.0139], ["N", 0.6679, 0.1692, 0.0142], ["N", 0.8347, 0.5004, 0.0142], ["N", 0.0029, 0.8364, 0.0142], ["N", 0.0056, 0.3351, 0.0139], ["Ga", 0.1671, 0.6666, 0.0552], ["Ga", 0.3335, 0.9997, 0.0553], ["Ga", 0.1672, 0.1676, 0.0556], ["Ga", 0.3333, 0.5009, 0.0551], ["Ga", 0.4991, 0.8331, 0.0554], ["Ga", 0.4999, 0.3333, 0.0557], ["Ga", 0.6672, 0.6666, 0.0561], ["Ga", 0.8341, 0.0003, 0.0558], ["Ga", 0.6663, 0.1669, 0.0556], ["Ga", 0.8336, 0.5001, 0.0556], ["Ga", 0.0006, 0.8337, 0.0556], ["Ga", 0.0016, 0.3341, 0.0555], ["N", 0.0, 0.5, 0.0693], ["N", 0.1667, 0.8333, 0.0693], ["N", 0.0, 0.0, 0.0693], ["N", 0.1667, 0.3333, 0.0693], ["N", 0.3333, 0.6667, 0.0693], ["N", 0.3333, 0.1667, 0.0693], ["N", 0.5, 0.5, 0.0693], ["N", 0.6667, 0.8333, 0.0693], ["N", 0.5, 0.0, 0.0693], ["N", 0.6667, 0.3333, 0.0693], ["N", 0.8333, 0.6667, 0.0693], ["N", 0.8333, 0.1667, 0.0693], ["Ga", 0.0, 0.5, 0.1112], ["Ga", 0.1667, 0.8333, 0.1112], ["Ga", 0.0, 0.0, 0.1112], ["Ga", 0.1667, 0.3333, 0.1112], ["Ga", 0.3333, 0.6667, 0.1112], ["Ga", 0.3333, 0.1667, 0.1112], ["Ga", 0.5, 0.5, 0.1112], ["Ga", 0.6667, 0.8333, 0.1112], ["Ga", 0.5, 0.0, 0.1112], ["Ga", 0.6667, 0.3333, 0.1112], ["Ga", 0.8333, 0.6667, 0.1112], ["Ga", 0.8333, 0.1667, 0.1112], ["N", 0.1667, 0.6667, 0.1249], ["N", 0.3333, 1.0, 0.1249], ["N", 0.1667, 0.1667, 0.1249], ["N", 0.3333, 0.5, 0.1249], ["N", 0.5, 0.8333, 0.1249], ["N", 0.5, 0.3333, 0.1249], ["N", 0.6667, 0.6667, 0.1249], ["N", 0.8333, 1.0, 0.1249], ["N", 0.6667, 0.1667, 0.1249], ["N", 0.8333, 0.5, 0.1249], ["N", 0.0, 0.8333, 0.1249], ["N", 1.0, 0.3333, 0.1249], ["Ga", 0.1667, 0.6667, 0.1668], ["Ga", 0.3333, 1.0, 0.1668], ["Ga", 0.1667, 0.1667, 0.1668], ["Ga", 0.3333, 0.5, 0.1668], ["Ga", 0.5, 0.8333, 0.1668], ["Ga", 0.5, 0.3333, 0.1668], ["Ga", 0.6667, 0.6667, 0.1668], ["Ga", 0.8333, 1.0, 0.1668], ["Ga", 0.6667, 0.1667, 0.1668], ["Ga", 0.8333, 0.5, 0.1668], ["Ga", 0.0, 0.8333, 0.1668], ["Ga", 1.0, 0.3333, 0.1668], ["N", 0.0, 0.5, 0.1805], ["N", 0.1667, 0.8333, 0.1805], ["N", 0.0, 0.0, 0.1805], ["N", 0.1667, 0.3333, 0.1805], ["N", 0.3333, 0.6667, 0.1805], ["N", 0.3333, 0.1667, 0.1805], ["N", 0.5, 0.5, 0.1805], ["N", 0.6667, 0.8333, 0.1805], ["N", 0.5, 0.0, 0.1805], ["N", 0.6667, 0.3333, 0.1805], ["N", 0.8333, 0.6667, 0.1805], ["N", 0.8333, 0.1667, 0.1805], ["Ga", 0.0, 0.5, 0.2224], ["Ga", 0.1667, 0.8333, 0.2224], ["Ga", 0.0, 0.0, 0.2224], ["Ga", 0.1667, 0.3333, 0.2224], ["Ga", 0.3333, 0.6667, 0.2224], ["Ga", 0.3333, 0.1667, 0.2224], ["Ga", 0.5, 0.5, 0.2224], ["Ga", 0.6667, 0.8333, 0.2224], ["Ga", 0.5, 0.0, 0.2224], ["Ga", 0.6667, 0.3333, 0.2224], ["Ga", 0.8333, 0.6667, 0.2224], ["Ga", 0.8333, 0.1667, 0.2224], ["N", 0.1667, 0.6667, 0.2361], ["N", 0.3333, 1.0, 0.2361], ["N", 0.1667, 0.1667, 0.2361], ["N", 0.3333, 0.5, 0.2361], ["N", 0.5, 0.8333, 0.2361], ["N", 0.5, 0.3333, 0.2361], ["N", 0.6667, 0.6667, 0.2361], ["N", 0.8333, 1.0, 0.2361], ["N", 0.6667, 0.1667, 0.2361], ["N", 0.8333, 0.5, 0.2361], ["N", 0.0, 0.8333, 0.2361], ["N", 1.0, 0.3333, 0.2361], ["H", 0.3333, 1.0, 0.2579], ["H", 0.1667, 0.1667, 0.2579], ["H", 0.3333, 0.5, 0.2579], ["H", 0.5, 0.8333, 0.2579], ["H", 0.6667, 0.6667, 0.2579], ["H", 0.6667, 0.1667, 0.2579], ["H", 0.8333, 0.5, 0.2579], ["H", 0.0, 0.8333, 0.2579], ["H", 1.0, 0.3333, 0.2579], ["Mg", 0.8955, 0.7797, 0.7792], ["O", 0.8816, 0.1341, 0.8281], ["O", 0.5446, 0.7955, 0.7417], ["Mg", 0.589, 0.6376, 0.7929], ["La", 0.7415, 0.1261, 0.8709], ["Mg", 0.1526, 0.6544, 0.9449], ["O", 0.7939, 0.2567, 0.6918], ["O", 0.4048, 0.9857, 0.7483], ["Mg", 0.0587, 0.612, 0.7751], ["O", 0.8167, 0.9946, 0.6994], ["O", 0.9353, 0.879, 0.7405], ["O", 0.3304, 0.2747, 0.8485], ["La", 0.0137, 0.212, 0.678], ["La", 0.0889, 0.1604, 0.848], ["O", 0.1326, 0.6404, 0.9018], ["O", 0.9314, 0.4047, 0.7811], ["O", 0.3206, 0.1339, 0.6385], ["Mg", 0.2751, 0.5662, 0.8193], ["Mg", 0.778, 0.4073, 0.8724], ["O", 0.3276, 0.1615, 0.9608], ["O", 0.2512, 0.9459, 0.6923], ["Mg", 0.1711, 0.9847, 0.9448], ["O", 0.6235, 0.8804, 0.8617], ["O", 0.6366, 0.8172, 0.6419], ["La", 0.4019, 0.6102, 0.6647], ["O", 0.0147, 0.7254, 0.8006], ["O", 0.9972, 0.4907, 0.9609], ["La", 0.8138, 0.2523, 0.7411], ["La", 0.2943, 0.7787, 0.7225], ["La", 0.8122, 0.8133, 0.6725], ["O", 0.6779, 0.334, 0.6386], ["O", 0.9962, 0.9993, 0.6434], ["O", 0.4717, 0.495, 0.7607], ["Mg", 0.3607, 0.3427, 0.945], ["O", 0.1906, 0.3331, 0.9595], ["O", 0.8354, 0.1764, 0.9619], ["La", 0.4956, 0.1534, 0.9288], ["Mg", 0.9874, 0.6598, 0.6557], ["La", 0.6955, 0.5293, 0.9273], ["O", 0.508, 0.0195, 0.8919], ["O", 0.6646, 0.3415, 0.9611], ["O", 0.0135, 0.0066, 0.9603], ["Mg", 0.0932, 0.4735, 0.876], ["Mg", 0.7489, 0.8894, 0.744], ["La", 0.4913, 0.4992, 0.8663], ["O", 0.311, 0.5506, 0.7112], ["O", 0.1633, 0.823, 0.9607], ["O", 0.1691, 0.3629, 0.8093], ["O", 0.1492, 0.8276, 0.6395], ["Mg", 0.3132, 0.2884, 0.6539], ["O", 0.2912, 0.5592, 0.862], ["O", 0.5027, 0.0095, 0.6369], ["O", 0.8704, 0.8167, 0.9073], ["Mg", 0.4981, 0.6161, 0.7273], ["Mg", 0.3312, 0.9144, 0.6575], ["O", 0.1897, 0.3585, 0.6417], ["O", 0.8354, 0.1637, 0.6399], ["Mg", 0.1618, 0.0084, 0.6622], ["O", 0.7827, 0.0177, 0.912], ["O", 0.9981, 0.5016, 0.6408], ["O", 0.467, 0.6893, 0.8111], ["O", 0.522, 0.0108, 0.9605], ["Mg", 0.1829, 0.8743, 0.8182], ["Mg", 0.7146, 0.8359, 0.8923], ["O", 0.4809, 0.4624, 0.641], ["La", 0.3294, 0.1297, 0.7246], ["Mg", 0.6086, 0.4325, 0.7497], ["Mg", 0.8363, 0.3311, 0.6533], ["La", 0.6518, 0.4572, 0.6747], ["O", 0.2501, 0.6431, 0.7785], ["O", 0.4659, 0.3531, 0.9095], ["O", 0.3167, 0.8447, 0.8457], ["O", 0.2022, 0.178, 0.6873], ["O", 0.2263, 0.9928, 0.9048], ["Mg", 0.4952, 0.8526, 0.8317], ["Mg", 0.6798, 0.001, 0.9466], ["Mg", 0.4565, 0.7959, 0.7773], ["O", 0.6716, 0.8334, 0.962], ["O", 0.2057, 0.1971, 0.7585], ["O", 0.8311, 0.6773, 0.9621], ["La", 0.0094, 0.1878, 0.9308], ["O", 0.825, 0.6604, 0.6377], ["O", 0.0374, 0.2712, 0.8847], ["O", 0.5395, 0.6733, 0.9065], ["O", 0.4037, 0.8083, 0.6773], ["O", 0.0699, 0.6515, 0.735], ["O", 0.1061, 0.9537, 0.8476], ["O", 0.5779, 0.4928, 0.8186], ["O", 0.5424, 0.3271, 0.7145], ["La", 0.0321, 0.7892, 0.8834], ["O", 0.333, 0.6731, 0.9582], ["O", 0.5095, 0.5112, 0.9617], ["O", 0.7872, 0.5865, 0.7614], ["O", 0.5717, 0.9747, 0.7992], ["O", 0.8371, 0.0777, 0.7616], ["La", 0.3843, 0.0917, 0.8596], ["Mg", 0.0105, 0.0905, 0.7446], ["Mg", 0.4893, 0.0803, 0.7845], ["La", 0.3791, 0.7678, 0.8904], ["La", 0.6407, 0.013, 0.6727], ["Mg", 0.829, 0.3399, 0.9469], ["O", 0.634, 0.2578, 0.8476], ["La", 0.7618, 0.4513, 0.8098], ["Mg", 0.7618, 0.9971, 0.7994], ["O", 0.5864, 0.286, 0.7773], ["O", 0.5926, 0.632, 0.6917], ["Mg", 0.846, 0.845, 0.9471], ["O", 0.939, 0.4314, 0.8476], ["O", 0.7596, 0.3118, 0.9081], ["O", 0.7513, 0.8213, 0.7879], ["La", 0.3715, 0.2901, 0.7983], ["La", 0.207, 0.4238, 0.7543], ["O", 0.0251, 0.2707, 0.7267], ["Mg", 0.4983, 0.669, 0.9471], ["Mg", 0.9748, 0.3297, 0.8151], ["O", 0.7472, 0.5611, 0.8768], ["O", 0.3361, 0.0662, 0.808], ["Mg", 0.9242, 0.6932, 0.7288], ["O", 0.8751, 0.6437, 0.6899]]}, "definitions": "The barrier for holes is the channel's valence edge less the insulator's, and that for electrons is the insulator's conduction edge less the channel's. By our own rule, the glass's valence edge passes over one filled level for every 20 anions, which in oxides usually puts it 0.2 to 0.7 eV under the highest, and with nitrogen can put it further. Its conduction edge passes over up to as many empty levels that are spread over fewer than ten atoms.", "run_times": ["r²SCAN and HSE06 on the channel's crystal (4 atoms): 11 s on 16 vCPUs (Intel Xeon).", "melt, quench and vibrations of the glass with PET-MAD, 6 runs (110 atoms): 2,169 to 2,348 s each on 4 vCPUs (AMD EPYC).", "r²SCAN relaxation of the glass in the DFT code, 6 runs (110 atoms): 108 to 551 s each on 16 vCPUs (AMD EPYC).", "levels of the glass in the DFT code, once with HSE06 and twice with dielectric-dependent PBE0, 6 runs (110 atoms): 311 to 497 s each on 16 vCPUs (AMD EPYC).", "melt and quench of the insulator on the channel with PET-MAD, 10 runs (287 atoms): 1,175 to 1,809 s each on 16 vCPUs (AMD EPYC).", "r²SCAN relaxation of the stack in the DFT code, 10 runs (377 atoms): 331 to 1,487 s each on 16 vCPUs (AMD EPYC, Intel Xeon)."]}